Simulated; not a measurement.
{"formula": "CuAl2O4", "space_group": "I4_1/amd", "property": "magnetic ground state among collinear orders", "method": {"name": "r²SCAN", "program": "dft", "known_error": "On insulators without a U in our tests, it told rightly whether a magnet has a net moment or is an antiferromagnet in 124 of 135, missed measured ordered moments by 0.4 μB on average, and gave an order to 9 of 22 that really have none. Its competing phases and elements may have used one too. Put on one zero, their energies agreed within 0.13 meV per atom in nine of ten, but about one magnetic run in fifty ended in another state."}, "notes": ["The moments are spins alone, and a site's is that within a sphere whose radius is about 0.4 of its atom's shortest bond."], "caution": "Some of these results are doubtful; see the notes after them.", "values": {"magnetic_order": "antiferromagnetic", "kind_of_order_is_decided_in_this_method": true, "net_moment_μB_per_formula_unit": 0.0, "site_moments_μB": {"Cu": [0.69, -0.69], "O": [0.05, -0.05]}, "list_of_orders": [{"order": "the ground state's order (spins opposed in half of the Cu–Cu pairs at 3.49 Å and all at 5.63 Å)", "energy_meV_per_magnetic_atom": -3.7}, {"order": "spins opposed in 1/4 of the Cu–Cu pairs at 3.49 Å and half at 5.63 Å", "energy_meV_per_magnetic_atom": -2.2}, {"order": "spins opposed in half of the Cu–Cu pairs at 3.49 Å and half at 5.63 Å", "energy_meV_per_magnetic_atom": -1.5}, {"order": "spins opposed in 3/4 of the Cu–Cu pairs at 3.49 Å and half at 5.63 Å", "energy_meV_per_magnetic_atom": -1.2}, {"order": "parallel spins", "energy_meV_per_magnetic_atom": 0}, {"order": "spins opposed in all of the Cu–Cu pairs at 3.49 Å and none at 5.63 Å", "energy_meV_per_magnetic_atom": 0.3}]}, "structure": {"origin_choice": 2, "cell": {"a": 5.853, "c": 7.624}, "sites": [["Cu", "4a", 0, 0.75, 0.125], ["Al", "8d", 0, 0, 0.5], ["O", "16h", 0, 0.0379, 0.2531]], "relaxed_in": "r²SCAN", "starting_structure": "a calculated one from the Open Quantum Materials Database"}, "ground_state": {"method": "r²SCAN", "program": "dft", "energy_above_hull_meV_per_atom": 65}, "notes_on_the_results": {"notes": ["By their coarse meshes of k-points, the list's energies can be several meV off.", "Spins are opposed in half of the Cu–Cu pairs at 3.49 Å. The spins form alternating (100) layers, 2.9 Å apart.", "This is the lowest state found from seven collinear starts. The list's distances and energies, per Cu, are from rougher runs with fewer k-points, on the structure relaxed from parallel spins. With the full k-points, and relaxed only where that promised a gain, this state lies 3.7 meV per Cu below parallel spins. Relaxing this order promised next to no gain, so its structure is the one to which the parallel start relaxed. The list leaves out the state without moments, which lies at +365. In the list, the state at 0 is a metal.", "Without a U, the gap in r²SCAN of a compound with moments on an open d shell can be several times too narrow."]}}